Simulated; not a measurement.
{"formula": "Sr2TiSnO6", "space_group": "C2/m", "property": "refractive index and optical absorption", "method": {"name": "r²SCAN by independent particles, moved to HSE06's gap, without excitons, local fields, phonons or spin–orbit coupling", "program": "dft", "known_error": "In our tests on 54 crystals with direct gaps over 1.2 eV, it missed the refractive index measured below the gap by 3% on average, while Abbe numbers were about a quarter too high, and absorption near the edge was often only half the measured."}, "notes": ["The onsets share the error of HSE06's gap. In our tests on 35 oxides of early transition metals to which it gave over 4 eV, HSE06's gap was always wider than the measured one, mostly an edge of absorption, by 1.0 eV on average.", "Coordinates of k are in the reciprocal axes of the conventional cell.", "The remaining notes are on the crystal's structure and ground state.", "In a wide-gap oxide of Ti, V, Nb, Ta, Mo or W, the gap in r²SCAN is typically 0 to 15% below the measured edge of absorption, by our tests."], "values": {"refractive_index_at_long_wavelengths": 2.04, "electronic_permittivity": 4.15, "refractive_index_at_589_nm": 2.09, "refractive_index_at_589_nm_by_polarisation": {"along b": 2.08, "nearly perpendicular to the bc plane": 2.09, "at 6° from c": 2.1}, "birefringence_at_long_wavelengths": 0.013, "birefringence_at_589_nm": 0.013, "abbe_number": 29, "onset_of_direct_absorption_at_1_per_μm_eV": 4.89, "onset_above_band_gap_eV": 0.2, "onset_of_direct_absorption_at_10_per_μm_eV": 5.13, "direct_absorption_at_589_nm_per_μm": 0, "efficiency_of_an_ideal_solar_cell_0.5_μm_thick_by_direct_absorption_percent": 0.0}, "structure": {"cell": {"a": 9.726, "b": 5.62, "c": 5.651, "beta": 125.44}, "sites": [["Sr", "4i", 0.2502, 0, 0.7534], ["Ti", "2a", 0, 0, 0], ["Sn", "2d", 0, 0.5, 0.5], ["O", "4i", 0.2442, 0, 0.2974], ["O", "8j", 0.0279, 0.2447, 0.7839]], "relaxed_in": "r²SCAN", "starting_structure": "a calculated one from the Alexandria database"}, "ground_state": {"method": "r²SCAN", "program": "dft", "energy_above_hull_meV_per_atom": 8, "magnetic_order": "none"}, "notes_on_the_results": {"notes": ["Every transition is moved up by 1.13 eV, which makes the least direct gap 4.70 eV, as in HSE06. That is also its band gap, to within 0.02 eV.", "The transition across r²SCAN's least direct gap, at the zone-boundary point k = (1, 0, 0), is forbidden or nearly so: its Kane energy 2|p|²/m is under 0.01 eV. The first transition at that point whose mean Kane energy is 1 eV or more lies 0.99 eV higher.", "The polarisations' onsets lie close together: their spread, from where one reaches 1 per μm to where all do, is 0.04 eV.", "Up to 12 eV, the mean ε₂, smoothed, has peaks of 5.3 at 5.5 eV, 4.0 at 7.2 eV and 5.1 at 9.9 eV."]}, "run_times": {"this_property": ["HSE06 single point with band energies (10 atoms, 48 k-points, bands at 8 k-points): 14 s on 16 vCPUs (AMD EPYC).", "r²SCAN single point with independent-particle optics, 2 runs (10 atoms, 5×5×5 k-mesh): 15 s (1 k-point for the optics, 33 empty bands) and 8.7 min (44 empty bands) on 4 vCPUs (AMD EPYC).", "Together these used 39 vCPU-minutes."]}}